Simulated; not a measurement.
{"formula": "Ca2ZrSnN4", "space_group": "P2/m", "property": "elastic stiffness", "method": {"name": "r²SCAN, from the stresses under strains of about 1% with the atoms relaxed, at 0 K", "program": "dft", "known_error": "In our tests of r²SCAN on semiconductors and insulators without moments, the bulk modulus was typically 6% from the measured one (167 crystals), and the shear modulus 4%, mostly too high (57)."}, "notes": ["The constants are the independent ones, in Voigt's notation, with x along a and y in the plane of a and b.", "The first three moduli are a polycrystal's, as Hill's means of Reuss's and Voigt's bounds, and they give the sound speeds and the Debye temperature. The hydrostatic bulk modulus is a single crystal's, in the limit of zero pressure. The minimum conductivity is Cahill's estimate of what vibrations alone would carry in the same solid fully disordered, at high temperature, and isn't the crystal's.", "An elastically stable crystal can still have unstable vibrations.", "The values leave out spin–orbit coupling.", "The remaining notes are on the crystal's structure and ground state.", "The gap in r²SCAN is typically 20 to 30% too narrow, by our tests."], "values": {"bulk_modulus_GPa": 163, "shear_modulus_GPa": 112, "young_modulus_GPa": 273, "poisson_ratio": 0.22, "elastically_stable": true, "elastic_constants_GPa": {"C11": 294, "C12": 101, "C13": 74.1, "C22": 357, "C23": 71.7, "C33": 328, "C44": 106, "C55": 105, "C66": 109, "C15": 16.2, "C25": -8.4, "C35": 5.9, "C46": -4.9}, "density_g_per_cm3": 5.43, "hydrostatic_bulk_modulus_GPa": 162, "bulk_modulus_bounds_GPa": [162, 164], "shear_modulus_bounds_GPa": [111, 113], "universal_anisotropy_index": 0.1, "bulk_over_shear_modulus": 1.46, "young_moduli_along_x_y_z_GPa": [253, 314, 302], "linear_compressibilities_along_x_y_z_per_TPa": [2.29, 1.71, 2.16], "longitudinal_sound_speed_km_per_s": 7.58, "transverse_sound_speed_km_per_s": 4.54, "mean_sound_speed_km_per_s": 5.02, "debye_temperature_K": 632, "minimum_lattice_thermal_conductivity_W_per_m_K": 1.7}, "structure": {"cell": {"a": 5.753, "b": 3.295, "c": 5.936, "beta": 109.8}, "sites": [["Ca", "1a", 0, 0, 0], ["Ca", "1e", 0.5, 0.5, 0], ["Zr", "1f", 0, 0.5, 0.5], ["Sn", "1g", 0.5, 0, 0.5], ["N", "2m", 0.2312, 0, 0.7209], ["N", "2n", 0.2628, 0.5, 0.2844]], "relaxed_in": "r²SCAN", "starting_structure": "a calculated one from the Alexandria database"}, "ground_state": {"method": "r²SCAN", "program": "dft", "energy_above_hull_meV_per_atom": 51, "magnetic_order": "none"}, "run_times": {"this_property": ["r²SCAN relaxation in a fixed cell for the elastic constants, 4 runs (8 atoms, 168 k-points, 3 steps): 20 s each on 4 vCPUs (AMD EPYC), summing to 80 s.", "r²SCAN relaxation in a fixed cell for the elastic constants, 4 runs (8 atoms, 168 k-points, 3 steps): 8 to 9 s each on 16 vCPUs (AMD EPYC), summing to 33 s.", "Together these used 14 vCPU-minutes."]}}